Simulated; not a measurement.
{"material": "amorphous Si₆₂C₃₈ at 2.430 g/cm³", "family": "covalent amorphous films", "design": {"base": "C", "second": "Si", "second_percent": 62, "third": null, "third_percent": 0, "fourth": null, "fourth_percent": 0, "packing": 97}, "nominal_atomic_percent": {"C": 38.0, "Si": 62.0}, "method": "One cell of this glass, which learned potentials quenched from the melt and DFT then relaxed. One cell's values scatter about the glass's. Springs hindered gas molecules from forming while it was hot, and where there is Si they also hinder any O from bonding to C or H. The density is an input. So fast a quench leaves far more dangling bonds than a real film has, and the composition may really crystallise or unmix. VASP then calculated the cells in r²SCAN+rVV10 at one k-point, without spin. A cell counts as relaxed if no force is over 0.15 eV/Å. A learned potential proposes how the ions follow a strain or a field, and directions in which it slides are pinned. That can leave one cell's modulus a fifth too high. The moduli are Voigt's averages, an upper bound. Neighbours are counted within 0.4 Å of the sum of their covalent radii but not across four-membered rings, and their means are over the atoms other than hydrogen. The mean bond length averages each kind of bond's median, and leaves out bonds to hydrogen. The formation energy is from the elements' crystals and molecules, whose runs had their own cutoff and k-meshes, with no correction. The electrons' responses are plain r²SCAN's. The spectrum is of independent electrons on a finer mesh, with the empty bands raised by HSE06's shift. The index is at 633 nm, from ε∞ in a finite field, with that spectrum's dispersion. A defect's absorption can pull a cell's index below √ε∞.", "check_against_measurements": {"summary": "Against measurements on deposited films, at their measured densities, this method's mean error, and its root-mean-square error in a change, were: Young's modulus 15% high and 31% (9 cases, and 4 with no value); index 31% high and 76% (10 cases, and 7 with no value); dielectric constant κ 4% low and 23% (13 cases, and 1 with no value). Over amorphous materials of all sorts, they were 1% high and 2% for 50 bond lengths, and 1% high and 13% for 53 coordination numbers. The index did no better than predicting no change. No formation energy or thermal conductivity was compared.", "properties": {"Young's modulus": {"bar": "missed, with an error in a change of 31%, against a bar of 22% and 143% for predicting no change", "least_change_taken_as_resolved": "37%"}, "dielectric constant κ": {"bar": "missed, with an error in a change of 23%, against a bar of 15% and 40% for predicting no change", "least_change_taken_as_resolved": "27%"}, "mean bond length": {"bar": "missed, with an error in a change of 2.7% among films, against a bar of 2% and 22% for predicting no change", "least_change_taken_as_resolved": "4%"}, "mean coordination number": {"bar": "missed, with an error in a change of 13% (15% among films), against a bar of 10% and 69% for predicting no change", "least_change_taken_as_resolved": "17%"}}, "failed": {"refractive index": "an error in a change of 76%, against a bar of 3.5% and 18% for predicting no change"}}, "atoms_in_the_cell": {"C": 38, "Si": 62}, "density_g_per_cm3": 2.43, "youngs_modulus_gpa": 173.045, "mean_coordination": 3.88, "mean_bond_length_angstrom": 2.045, "formation_energy_ev_per_atom": 0.279, "pressure_gpa": -8.236, "bulk_modulus_gpa": 85.068, "shear_modulus_gpa": 74.526, "hse06_gap_between_levels_at_gamma_ev": 0.147, "failures": ["It gave no response to a field. Its gap in r²SCAN is under 0.25 eV, which is too narrow for a finite field."], "structure_from_the_learned_potential": {"cubic_cell_side_angstrom": 11.452, "positions_angstrom": {"C": [[9.932, 3.393, 5.755], [5.664, 10.974, 9.504], [2.746, 8.202, 1.339], [1.628, 6.564, 10.051], [0.812, 0.893, 10.692], [9.466, 0.195, 0.441], [1.271, 3.798, 10.767], [9.466, 10.1, 3.031], [1.3, 2.444, 1.957], [1.711, 5.462, 1.703], [10.334, 5.876, 0.113], [8.601, 6.974, 2.798], [1.37, 3.83, 4.44], [3.707, 8.676, 9.83], [7.651, 4.701, 1.022], [3.398, 11.041, 0.147], [7.421, 4.244, 3.992], [11.287, 7.633, 2.456], [9.267, 8.7, 0.186], [10.793, 6.63, 5.308], [4.249, 6.277, 0.018], [5.573, 9.118, 0.729], [0.8, 10.651, 1.934], [1.629, 7.772, 7.517], [9.997, 2.776, 0.399], [11.275, 0.882, 4.401], [2.443, 6.944, 4.347], [2.577, 11.041, 8.299], [2.397, 4.032, 8.313], [10.352, 4.547, 2.82], [0.206, 9.224, 4.93], [8.684, 1.83, 3.316], [3.813, 4.2, 5.663], [3.843, 1.866, 10.18], [4.491, 6.172, 8.161], [4.752, 1.744, 7.29], [1.721, 1.87, 6.417], [5.076, 6.289, 2.657]], "Si": [[1.099, 7.635, 5.609], [2.241, 5.255, 5.339], [2.927, 7.46, 10.944], [9.847, 7.313, 1.221], [2.388, 9.968, 1.228], [0.486, 2.445, 0.282], [4.892, 5.294, 10.023], [5.371, 1.333, 9.108], [0.753, 4.117, 2.727], [0.639, 3.697, 8.976], [3.171, 3.084, 4.262], [11.28, 1.419, 9.141], [8.459, 8.444, 9.897], [1.062, 0.842, 2.948], [10.644, 9.18, 10.255], [7.192, 4.666, 10.679], [4.478, 7.051, 4.35], [6.821, 2.36, 3.725], [2.54, 5.986, 8.171], [6.086, 9.167, 4.239], [0.835, 5.491, 11.382], [9.103, 6.035, 10.051], [6.569, 9.689, 8.544], [0.616, 10.926, 5.434], [0.257, 2.585, 5.389], [6.37, 1.218, 1.605], [4.737, 9.963, 10.765], [4.251, 1.29, 0.518], [11.223, 9.375, 3.073], [7.114, 5.564, 2.575], [10.014, 8.355, 5.605], [4.835, 8.036, 8.418], [6.343, 1.522, 6.044], [9.308, 1.589, 10.441], [9.649, 0.367, 3.738], [7.489, 2.624, 9.322], [10.283, 6.369, 3.512], [1.666, 7.126, 2.488], [3.218, 2.974, 7.012], [3.671, 5.183, 1.49], [2.689, 0.771, 5.083], [2.799, 9.152, 8.233], [9.516, 4.467, 1.043], [2.569, 0.436, 10.112], [3.113, 3.61, 10.004], [5.04, 5.566, 6.285], [7.367, 4.876, 5.825], [8.714, 10.136, 1.231], [8.172, 2.911, 6.909], [4.046, 0.007, 6.98], [9.804, 5.285, 6.233], [6.415, 10.182, 1.927], [0.398, 7.432, 8.97], [9.218, 3.529, 3.967], [3.221, 2.844, 1.909], [11.263, 11.054, 0.16], [1.106, 0.416, 7.458], [6.153, 10.546, 6.259], [8.803, 1.674, 1.407], [4.762, 7.601, 1.272], [8.391, 8.591, 3.838], [10.569, 5.483, 8.385]]}}, "structure_relaxed_by_dft": {"cubic_cell_side_angstrom": 11.452, "positions_angstrom": {"C": [[9.937, 3.39, 5.762], [5.649, 10.976, 9.467], [2.778, 8.191, 1.375], [1.618, 6.554, 10.064], [0.826, 0.88, 10.702], [9.469, 0.186, 0.435], [1.269, 3.783, 10.77], [9.454, 10.099, 3.029], [1.302, 2.437, 1.984], [1.711, 5.448, 1.713], [10.335, 5.867, 0.118], [8.587, 6.957, 2.787], [1.373, 3.841, 4.459], [3.701, 8.668, 9.817], [7.643, 4.732, 1.003], [3.405, 11.024, 0.147], [7.423, 4.256, 3.998], [11.284, 7.625, 2.458], [9.259, 8.687, 0.185], [10.796, 6.623, 5.318], [4.251, 6.259, 0.016], [5.601, 9.104, 0.69], [0.81, 10.634, 1.943], [1.591, 7.81, 7.529], [10.004, 2.765, 0.417], [11.249, 0.871, 4.413], [2.431, 6.971, 4.366], [2.588, 11.055, 8.287], [2.386, 4.01, 8.312], [10.353, 4.545, 2.827], [0.188, 9.234, 4.934], [8.67, 1.83, 3.325], [3.814, 4.2, 5.662], [3.848, 1.873, 10.181], [4.484, 6.161, 8.133], [4.77, 1.773, 7.303], [1.734, 1.857, 6.391], [5.066, 6.291, 2.666]], "Si": [[1.086, 7.663, 5.621], [2.225, 5.28, 5.414], [2.935, 7.437, 10.925], [9.852, 7.31, 1.223], [2.403, 9.949, 1.244], [0.502, 2.428, 0.297], [4.88, 5.304, 9.977], [5.376, 1.351, 9.112], [0.755, 4.121, 2.742], [0.636, 3.685, 8.981], [3.172, 3.107, 4.266], [11.28, 1.401, 9.153], [8.477, 8.479, 9.874], [1.086, 0.824, 2.982], [10.649, 9.186, 10.226], [7.18, 4.709, 10.635], [4.463, 7.059, 4.358], [6.814, 2.382, 3.731], [2.511, 5.97, 8.056], [6.094, 9.19, 4.22], [0.84, 5.482, 11.389], [9.116, 6.074, 10.051], [6.583, 9.683, 8.524], [0.626, 10.922, 5.43], [0.265, 2.582, 5.389], [6.373, 1.287, 1.579], [4.735, 9.947, 10.74], [4.256, 1.28, 0.503], [11.212, 9.367, 3.077], [7.094, 5.579, 2.59], [9.974, 8.366, 5.629], [4.816, 8.036, 8.394], [6.351, 1.527, 6.056], [9.322, 1.587, 10.446], [9.63, 0.363, 3.741], [7.497, 2.644, 9.345], [10.277, 6.374, 3.522], [1.67, 7.115, 2.507], [3.214, 2.968, 7.011], [3.684, 5.189, 1.505], [2.705, 0.76, 5.044], [2.773, 9.156, 8.239], [9.538, 4.461, 1.052], [2.582, 0.438, 10.11], [3.115, 3.613, 10.002], [5.051, 5.555, 6.294], [7.363, 4.884, 5.841], [8.703, 10.129, 1.223], [8.182, 2.917, 6.914], [4.062, 0.025, 7.008], [9.814, 5.29, 6.261], [6.418, 10.194, 1.902], [0.406, 7.444, 9.003], [9.227, 3.532, 3.968], [3.227, 2.835, 1.909], [11.276, 11.033, 0.165], [1.113, 0.432, 7.457], [6.145, 10.544, 6.248], [8.808, 1.655, 1.408], [4.749, 7.604, 1.261], [8.386, 8.58, 3.827], [10.578, 5.473, 8.41]]}}, "run_times": ["melt and quenches on learned NEPs in LAMMPS, and an anneal on PET-MAD-S 1.6, 6 runs (100 atoms): 4,095 to 4,164 s each on 4 vCPUs (AMD EPYC).", "r²SCAN+rVV10 relaxation in VASP, 6 runs (100 atoms): 285 to 917 s each on 16 vCPUs (AMD EPYC, Intel Xeon).", "r²SCAN response to a field in VASP, with no result, 3 runs: 55 to 70 s each on 16 vCPUs (AMD EPYC, Intel Xeon).", "r²SCAN+rVV10 elastic constants in VASP, 6 runs (100 atoms): 665 to 1,048 s each on 16 vCPUs (AMD EPYC, Intel Xeon).", "HSE06 levels in VASP, 4 runs (100 atoms): 97 to 497 s each on 16 vCPUs (AMD EPYC, Intel Xeon).", "r²SCAN optical spectrum in VASP, 4 runs (100 atoms): 431 to 607 s each on 16 vCPUs (AMD EPYC, Intel Xeon).", "r²SCAN response to a field in VASP (100 atoms): 1,439 s on 16 vCPUs (AMD EPYC).", "a step, with no result: 12,551 s on 16 vCPUs (AMD EPYC)."]}